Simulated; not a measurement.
{"material": "amorphous B₅₃C₄₀Si₇ at 2.475 g/cm³", "family": "covalent amorphous films", "design": {"base": "B", "second": "C", "second_percent": 40, "third": "Si", "third_percent": 7, "fourth": null, "fourth_percent": 0, "packing": 90}, "nominal_atomic_percent": {"B": 53.0, "C": 40.0, "Si": 7.0}, "method": "One cell of this glass, which learned potentials quenched from the melt and DFT then relaxed. One cell's values scatter about the glass's. Springs hindered gas molecules from forming while it was hot, and where there is Si they also hinder any O from bonding to C or H. The density is an input. So fast a quench leaves far more dangling bonds than a real film has, and the composition may really crystallise or unmix. VASP then calculated the cells in r²SCAN+rVV10 at one k-point, without spin. A cell counts as relaxed if no force is over 0.15 eV/Å. A learned potential proposes how the ions follow a strain or a field, and directions in which it slides are pinned. That can leave one cell's modulus a fifth too high. The moduli are Voigt's averages, an upper bound. Neighbours are counted within 0.4 Å of the sum of their covalent radii but not across four-membered rings, and their means are over the atoms other than hydrogen. The mean bond length averages each kind of bond's median, and leaves out bonds to hydrogen. The formation energy is from the elements' crystals and molecules, whose runs had their own cutoff and k-meshes, with no correction. The electrons' responses are plain r²SCAN's. The spectrum is of independent electrons on a finer mesh, with the empty bands raised by HSE06's shift. The index is at 633 nm, from ε∞ in a finite field, with that spectrum's dispersion. A defect's absorption can pull a cell's index below √ε∞.", "check_against_measurements": {"summary": "Against measurements on deposited films, at their measured densities, this method's mean error, and its root-mean-square error in a change, were: Young's modulus 15% high and 31% (9 cases, and 4 with no value); index 31% high and 76% (10 cases, and 7 with no value); dielectric constant κ 4% low and 23% (13 cases, and 1 with no value). Over amorphous materials of all sorts, they were 1% high and 2% for 50 bond lengths, and 1% high and 13% for 53 coordination numbers. The index did no better than predicting no change. No formation energy or thermal conductivity was compared.", "properties": {"Young's modulus": {"bar": "missed, with an error in a change of 31%, against a bar of 22% and 143% for predicting no change", "least_change_taken_as_resolved": "37%"}, "dielectric constant κ": {"bar": "missed, with an error in a change of 23%, against a bar of 15% and 40% for predicting no change", "least_change_taken_as_resolved": "27%"}, "mean bond length": {"bar": "missed, with an error in a change of 2.7% among films, against a bar of 2% and 22% for predicting no change", "least_change_taken_as_resolved": "4%"}, "mean coordination number": {"bar": "missed, with an error in a change of 13% (15% among films), against a bar of 10% and 69% for predicting no change", "least_change_taken_as_resolved": "17%"}}, "failed": {"refractive index": "an error in a change of 76%, against a bar of 3.5% and 18% for predicting no change"}}, "atoms_in_the_cell": {"B": 54, "C": 41, "Si": 7}, "density_g_per_cm3": 2.475, "youngs_modulus_gpa": 301.593, "mean_coordination": 4.059, "mean_bond_length_angstrom": 1.675, "formation_energy_ev_per_atom": 0.218, "pressure_gpa": 0.513, "refractive_index": 2.849, "bulk_modulus_gpa": 200.61, "shear_modulus_gpa": 120.692, "electronic_dielectric_constant": 8.062, "hse06_gap_between_levels_at_gamma_ev": 1.167, "failures": ["It gave no ions' response. The learned potential, which proposes the ions' moves, kept sliding into other minima."], "structure_from_the_learned_potential": {"cubic_cell_side_angstrom": 9.487, "positions_angstrom": {"B": [[5.748, 3.925, 8.901], [3.14, 1.632, 0.853], [2.604, 0.635, 7.001], [4.868, 7.598, 2.279], [1.303, 7.092, 1.605], [2.538, 8.295, 1.081], [6.258, 1.356, 8.906], [5.196, 5.439, 4.042], [1.553, 3.45, 2.082], [2.003, 9.381, 9.292], [5.23, 8.054, 4.64], [4.622, 2.285, 7.404], [0.81, 8.818, 1.123], [2.04, 2.723, 4.72], [4.185, 1.031, 5.241], [0.322, 8.953, 8.894], [2.447, 6.677, 0.372], [7.884, 3.984, 5.997], [2.126, 5.061, 3.506], [0.512, 1.055, 3.168], [3.17, 4.782, 8.239], [4.964, 3.234, 4.912], [9.286, 1.754, 7.331], [8.255, 8.515, 3.89], [7.436, 5.814, 4.132], [8.747, 6.073, 6.516], [6.241, 0.934, 4.116], [5.296, 2.19, 1.406], [6.383, 4.676, 1.72], [2.268, 2.438, 7.808], [2.899, 7.995, 8.846], [5.186, 8.922, 7.316], [3.891, 4.509, 1.255], [7.661, 0.423, 7.83], [1.524, 7.58, 6.262], [3.466, 2.76, 3.1], [0.793, 3.447, 5.803], [9.042, 1.348, 5.532], [9.22, 3.022, 3.534], [9.258, 7.621, 0.549], [8.637, 3.989, 1.383], [1.515, 5.513, 6.098], [1.363, 1.814, 6.312], [1.638, 6.946, 8.209], [7.47, 2.405, 5.409], [6.886, 3.417, 3.349], [7.279, 2.789, 7.082], [0.238, 6.704, 4.081], [1.735, 8.698, 7.719], [6.197, 9.032, 0.4], [3.454, 4.021, 5.869], [7.52, 5.463, 8.907], [4.117, 0.238, 2.849], [4.104, 7.604, 6.52]], "C": [[4.22, 0.811, 6.82], [6.34, 1.091, 0.952], [0.416, 6.642, 5.664], [0.17, 6.888, 8.791], [6.063, 2.651, 8.072], [0.563, 3.661, 0.742], [6.092, 5.378, 8.278], [3.635, 2.419, 4.658], [8.92, 3.122, 5.034], [2.851, 7.715, 5.595], [3.942, 1.631, 2.09], [8.244, 7.016, 3.479], [6.245, 2.471, 4.411], [8.095, 2.969, 2.469], [8.823, 5.858, 8.116], [9.098, 0.371, 4.287], [3.483, 3.406, 7.423], [1.205, 2.469, 3.313], [4.928, 0.086, 4.21], [5.916, 7.622, 1.11], [4.199, 7.804, 8.066], [1.43, 6.454, 3.101], [6.438, 4.892, 3.269], [3.5, 5.525, 0.177], [3.498, 8.453, 2.289], [6.382, 9.331, 8.357], [0.78, 3.005, 7.34], [5.279, 3.735, 0.952], [0.173, 0.656, 1.73], [4.798, 4.71, 5.399], [7.651, 5.148, 0.951], [2.01, 5.551, 7.568], [7.585, 5.442, 5.661], [2.02, 4.429, 5.078], [5.588, 7.693, 6.07], [2.965, 4.131, 2.491], [7.56, 0.294, 3.608], [7.861, 1.391, 6.581], [2.277, 1.505, 9.182], [9.05, 0.766, 8.509], [4.775, 6.872, 3.641]], "Si": [[2.972, 7.418, 3.794], [5.943, 5.863, 6.454], [5.011, 6.606, 9.174], [0.483, 1.784, 0.34], [7.732, 6.959, 1.595], [7.868, 1.156, 1.988], [0.693, 4.488, 8.478]]}}, "structure_relaxed_by_dft": {"cubic_cell_side_angstrom": 9.487, "positions_angstrom": {"B": [[5.754, 3.93, 8.926], [3.113, 1.601, 0.871], [2.619, 0.607, 6.959], [4.88, 7.573, 2.281], [1.292, 7.159, 1.637], [2.543, 8.298, 1.093], [6.308, 1.346, 8.931], [5.203, 5.43, 4.064], [1.536, 3.439, 2.031], [2.007, 9.374, 9.291], [5.236, 8.049, 4.638], [4.589, 2.274, 7.413], [0.817, 8.834, 1.156], [2.034, 2.753, 4.699], [4.199, 1.036, 5.222], [0.343, 8.888, 8.928], [2.481, 6.703, 0.354], [7.858, 3.973, 5.944], [2.101, 5.068, 3.489], [0.486, 1.073, 3.165], [3.178, 4.815, 8.213], [4.973, 3.255, 4.92], [9.32, 1.678, 7.301], [8.287, 8.509, 3.894], [7.473, 5.82, 4.136], [8.767, 6.126, 6.531], [6.255, 0.919, 4.13], [5.267, 2.192, 1.413], [6.396, 4.682, 1.74], [2.261, 2.458, 7.817], [2.936, 8.001, 8.852], [5.188, 8.913, 7.327], [3.878, 4.502, 1.254], [7.652, 0.399, 7.85], [1.549, 7.637, 6.255], [3.467, 2.745, 3.107], [0.787, 3.478, 5.766], [9.064, 1.271, 5.553], [9.175, 2.979, 3.531], [9.239, 7.636, 0.617], [8.612, 4.006, 1.356], [1.518, 5.568, 6.077], [1.35, 1.839, 6.28], [1.663, 6.996, 8.168], [7.509, 2.376, 5.379], [6.88, 3.425, 3.357], [7.18, 2.711, 7.056], [0.233, 6.748, 4.094], [1.82, 8.729, 7.74], [6.164, 9.019, 0.412], [3.42, 4.039, 5.86], [7.545, 5.476, 8.907], [4.134, 0.225, 2.836], [4.101, 7.628, 6.494]], "C": [[4.235, 0.798, 6.806], [6.305, 1.079, 0.971], [0.415, 6.715, 5.673], [0.219, 6.93, 8.856], [6.032, 2.636, 8.098], [0.525, 3.655, 0.709], [6.119, 5.348, 8.289], [3.625, 2.413, 4.654], [8.895, 3.147, 5.019], [2.853, 7.752, 5.577], [3.927, 1.613, 2.1], [8.236, 7.018, 3.492], [6.261, 2.475, 4.443], [8.065, 2.977, 2.455], [8.838, 5.904, 8.133], [9.116, 0.346, 4.289], [3.466, 3.416, 7.423], [1.174, 2.497, 3.29], [4.939, 0.083, 4.193], [5.907, 7.607, 1.117], [4.234, 7.785, 8.047], [1.416, 6.453, 3.097], [6.438, 4.902, 3.279], [3.492, 5.519, 0.175], [3.515, 8.439, 2.289], [6.383, 9.311, 8.38], [0.767, 2.986, 7.31], [5.29, 3.743, 0.977], [0.149, 0.654, 1.741], [4.778, 4.709, 5.408], [7.655, 5.161, 0.953], [2.009, 5.582, 7.558], [7.616, 5.453, 5.685], [1.982, 4.458, 5.068], [5.607, 7.698, 6.067], [2.938, 4.103, 2.457], [7.562, 0.287, 3.615], [7.851, 1.362, 6.594], [2.261, 1.531, 9.192], [9.059, 0.698, 8.488], [4.811, 6.844, 3.651]], "Si": [[3.022, 7.387, 3.814], [5.953, 5.854, 6.467], [5.036, 6.591, 9.162], [0.467, 1.765, 0.325], [7.692, 6.959, 1.61], [7.846, 1.149, 1.994], [0.69, 4.504, 8.445]]}}, "run_times": ["melt and quenches on learned NEPs in LAMMPS, and an anneal on PET-MAD-S 1.6, 6 runs (98 to 102 atoms): 5,452 to 5,950 s each on 4 vCPUs (AMD EPYC).", "r²SCAN+rVV10 relaxation in VASP, 6 runs (98 to 102 atoms): 224 to 783 s each on 16 vCPUs (AMD EPYC, Intel Xeon).", "r²SCAN response to a field in VASP, 4 runs (98 to 102 atoms): 476 to 787 s each on 16 vCPUs (AMD EPYC, Intel Xeon).", "r²SCAN+rVV10 force constants in VASP, 3 runs (98 to 102 atoms): 371 to 500 s each on 16 vCPUs (AMD EPYC).", "r²SCAN+rVV10 elastic constants in VASP, 6 runs (98 to 102 atoms): 410 to 1,063 s each on 16 vCPUs (AMD EPYC, Intel Xeon).", "HSE06 levels in VASP, 4 runs (98 to 102 atoms): 41 to 58 s each on 16 vCPUs (AMD EPYC, Intel Xeon).", "r²SCAN optical spectrum in VASP, 4 runs (98 to 102 atoms): 190 to 253 s each on 16 vCPUs (AMD EPYC, Intel Xeon).", "r²SCAN+rVV10 force constants in VASP, with no result: 300 s on 16 vCPUs (AMD EPYC)."]}